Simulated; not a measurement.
{"material": "amorphous Si₇₄Al₁₉Sr₇ oxynitride with 43% N", "family": "silicate glasses and oxynitrides", "design": {"base": "Si", "second": "Sr", "second_percent": 7, "third": "Al", "third_percent": 19, "fourth": null, "fourth_percent": 0, "nitrogen": 43}, "nominal_atomic_percent": {"Al": 7.57, "N": 25.87, "O": 34.29, "Si": 29.48, "Sr": 2.79}, "method": "One cell of this glass, which learned potentials quenched from the melt and DFT then relaxed. One cell's values scatter about the glass's. Springs kept the hot anions from pairing. So fast a quench leaves more disorder than a real glass has, and the composition may really crystallise or unmix. VASP then calculated the cells in r²SCAN+rVV10 at one k-point, without spin. A cell counts as relaxed if no force is over 0.15 eV/Å. A learned potential proposes how the ions follow a strain or a field, and directions in which it slides are pinned. That can leave one cell's modulus a fifth too high. The moduli are Voigt's averages, an upper bound. Neighbours are counted within 1.32 times the cation's usual distance to its three nearest anions, and their means are over the cations. The mean bond length averages each kind of bond's median. The formation energy is from the elements' crystals and molecules, whose runs had their own cutoff and k-meshes, with no correction. The electrons' responses are plain r²SCAN's. The spectrum is of independent electrons on a finer mesh, with the empty bands raised by HSE06's shift. Tauc's line is fitted where α is 30,000 to 200,000 per cm, and no gap is given where it ends well below the cells' lowest transitions. The index is at 633 nm, from ε∞ in a finite field, with that spectrum's dispersion.", "check_against_measurements": {"summary": "Against measurements on dense films and bulk glasses of oxides and oxynitrides, this method's mean error, and its root-mean-square error in a change, were: density 1% low and 5% (45 cases); Young's modulus 18% low and 21% (29 cases); index 1% high and 3% (34 cases); dielectric constant κ 3% low and 37% (76 cases); Tauc gap 13% low and 23% (31 cases, and 1 with no value). Over amorphous materials of all sorts, they were 1% high and 2% for 50 bond lengths, and 1% high and 13% for 53 coordination numbers. No formation energy or thermal conductivity was compared.", "properties": {"density": {"bar": "met", "least_change_taken_as_resolved": "12%"}, "Young's modulus": {"bar": "missed, with an error in a change of 21% (23% among films), against a bar of 11% and 64% for predicting no change", "least_change_taken_as_resolved": "26%"}, "refractive index": {"bar": "missed, with an error in a change of 4.1% among films, against a bar of 3.5% and 19% for predicting no change", "least_change_taken_as_resolved": "7%"}, "dielectric constant κ": {"bar": "missed, with an error in a change of 37% (45% among films), against a bar of 15% and 90% for predicting no change", "least_change_taken_as_resolved": "45%"}, "Tauc gap": {"bar": "missed, with an error in a change of 23%, against a bar of 9% and 39% for predicting no change", "least_change_taken_as_resolved": "26%"}, "mean bond length": {"bar": "missed, with an error in a change of 2.7% among films, against a bar of 2% and 22% for predicting no change", "least_change_taken_as_resolved": "4%"}, "mean coordination number": {"bar": "missed, with an error in a change of 13% (15% among films), against a bar of 10% and 69% for predicting no change", "least_change_taken_as_resolved": "17%"}}}, "atoms_in_the_cell": {"Al": 8, "N": 26, "O": 34, "Si": 29, "Sr": 3}, "density_g_per_cm3": 2.907, "youngs_modulus_gpa": 119.639, "mean_coordination": 4.25, "mean_bond_length_angstrom": 1.843, "formation_energy_ev_per_atom": -2.118, "static_dielectric_constant": 7.581, "refractive_index": 1.767, "tauc_gap_ev": 4.652, "bulk_modulus_gpa": 85.114, "shear_modulus_gpa": 47.261, "electronic_dielectric_constant": 3.054, "hse06_gap_between_levels_at_gamma_ev": 3.66, "failures": [], "structure_from_the_learned_potential": {"cubic_cell_side_angstrom": 10.819, "positions_angstrom": {"Al": [[3.91, 1.936, 8.908], [8.406, 2.046, 4.311], [6.235, 0.012, 9.132], [3.799, 0.744, 3.705], [1.203, 3.173, 9.659], [8.203, 8.666, 2.363], [0.066, 4.113, 6.819], [4.127, 8.201, 8.3]], "N": [[6.765, 9.671, 1.955], [6.135, 2.791, 0.521], [9.475, 5.08, 10.297], [4.89, 0.995, 2.201], [9.206, 4.795, 7.354], [5.254, 9.362, 9.345], [2.654, 7.843, 9.409], [1.004, 4.022, 0.569], [2.842, 3.357, 8.9], [1.535, 5.597, 8.746], [0.004, 10.66, 3.837], [3.804, 9.063, 6.715], [0.478, 1.45, 10.025], [1.9, 4.055, 6.312], [10.436, 9.458, 5.878], [0.687, 6.856, 0.414], [5.516, 6.923, 8.514], [5.803, 1.736, 8.784], [7.496, 1.657, 2.774], [2.746, 6.673, 6.829], [1.879, 8.375, 4.57], [10.051, 5.266, 2.461], [1.416, 1.491, 1.89], [1.458, 3.835, 3.373], [8.572, 2.544, 9.257], [6.89, 4.419, 8.999]], "O": [[4.903, 5.663, 2.252], [3.644, 0.867, 7.558], [3.252, 10.013, 3.032], [3.736, 1.398, 10.631], [7.656, 6.996, 2.542], [8.748, 8.804, 7.897], [4.495, 4.638, 7.439], [4.7, 0.305, 5.189], [7.749, 3.239, 5.403], [9.964, 0.6, 1.448], [9.995, 2.472, 3.432], [9.829, 8.481, 1.8], [7.836, 10.527, 9.66], [5.685, 3.422, 3.252], [5.282, 7.486, 0.428], [3.249, 2.26, 4.466], [10.26, 4.255, 5.129], [3.705, 4.705, 4.346], [6.719, 5.417, 6.498], [0.082, 2.853, 8.103], [7.714, 4.385, 2.167], [4.209, 7.692, 4.427], [2.117, 0.027, 5.579], [7.592, 7.912, 10.142], [9.984, 9.003, 10.106], [8.407, 9.06, 4.12], [0.537, 8.332, 7.901], [3.254, 5.746, 0.25], [10.095, 0.193, 8.032], [8.571, 0.623, 5.239], [3.563, 3.335, 1.779], [3.228, 7.698, 1.985], [1.091, 9.785, 0.638], [8.238, 5.661, 4.564]], "Si": [[1.011, 9.813, 4.959], [0.551, 0.56, 0.575], [6.487, 0.371, 2.32], [6.846, 3.067, 2.089], [10.645, 4.124, 3.579], [3.127, 8.467, 3.412], [8.507, 9.075, 9.501], [10.03, 1.619, 8.873], [2.466, 3.667, 4.782], [2.033, 6.444, 10.228], [5.892, 5.373, 7.979], [4.192, 6.627, 1.194], [4.415, 4.33, 2.964], [10.773, 1.116, 2.773], [3.11, 7.85, 5.733], [4.611, 2.1, 0.965], [8.195, 4.736, 5.977], [9.398, 10.156, 4.749], [6.01, 7.881, 9.833], [1.704, 7.223, 8.051], [10.215, 9.439, 7.519], [10.587, 5.294, 0.669], [6.862, 2.795, 9.605], [8.713, 4.392, 9.01], [0.01, 8.448, 0.571], [2.788, 4.637, 7.738], [1.779, 3.192, 1.798], [8.422, 5.648, 2.896], [3.585, 10.679, 6.332]], "Sr": [[3.627, 9.777, 0.486], [5.409, 2.608, 6.087], [6.647, 7.576, 4.993]]}}, "structure_relaxed_by_dft": {"cubic_cell_side_angstrom": 10.794, "positions_angstrom": {"Al": [[3.89, 1.926, 8.894], [8.395, 2.051, 4.32], [6.235, 0.028, 9.123], [3.779, 0.729, 3.709], [1.199, 3.183, 9.624], [8.15, 8.653, 2.326], [0.058, 4.109, 6.798], [4.13, 8.204, 8.3]], "N": [[6.731, 9.661, 1.838], [6.131, 2.771, 0.529], [9.448, 5.072, 10.28], [4.87, 0.997, 2.215], [9.194, 4.806, 7.338], [5.264, 9.346, 9.326], [2.657, 7.822, 9.392], [1.009, 4.016, 0.562], [2.843, 3.36, 8.869], [1.523, 5.578, 8.741], [10.784, 10.639, 3.819], [3.764, 9.018, 6.708], [0.494, 1.439, 9.98], [1.878, 4.041, 6.296], [10.38, 9.405, 5.84], [0.693, 6.84, 0.425], [5.515, 6.918, 8.493], [5.784, 1.74, 8.758], [7.481, 1.638, 2.79], [2.731, 6.611, 6.813], [1.865, 8.331, 4.563], [10.033, 5.274, 2.45], [1.422, 1.487, 1.882], [1.461, 3.839, 3.359], [8.556, 2.542, 9.226], [6.878, 4.412, 8.974]], "O": [[4.919, 5.636, 2.242], [3.613, 0.84, 7.562], [3.24, 9.975, 3.028], [3.715, 1.394, 10.616], [7.611, 6.989, 2.531], [8.731, 8.765, 7.881], [4.492, 4.627, 7.407], [4.684, 0.293, 5.193], [7.726, 3.252, 5.391], [9.938, 0.604, 1.423], [9.976, 2.474, 3.417], [9.786, 8.467, 1.788], [7.84, 10.514, 9.633], [5.675, 3.397, 3.265], [5.27, 7.473, 0.425], [3.232, 2.248, 4.461], [10.224, 4.255, 5.115], [3.701, 4.696, 4.348], [6.711, 5.426, 6.483], [0.078, 2.863, 8.087], [7.705, 4.369, 2.197], [4.204, 7.657, 4.419], [2.09, 0.007, 5.568], [7.596, 7.899, 10.149], [9.992, 8.987, 10.072], [8.33, 9.084, 4.077], [0.57, 8.332, 7.852], [3.258, 5.714, 0.246], [10.074, 0.193, 7.99], [8.548, 0.635, 5.261], [3.561, 3.331, 1.777], [3.22, 7.659, 1.98], [1.106, 9.757, 0.654], [8.222, 5.68, 4.558]], "Si": [[0.986, 9.77, 4.933], [0.562, 0.558, 0.561], [6.469, 0.369, 2.306], [6.842, 3.052, 2.098], [10.622, 4.132, 3.566], [3.109, 8.427, 3.407], [8.506, 9.055, 9.485], [10.008, 1.616, 8.846], [2.453, 3.658, 4.774], [2.031, 6.424, 10.212], [5.879, 5.365, 7.957], [4.195, 6.597, 1.19], [4.415, 4.313, 2.969], [10.747, 1.118, 2.752], [3.093, 7.797, 5.723], [4.601, 2.089, 0.97], [8.186, 4.746, 5.961], [9.352, 10.143, 4.727], [6.018, 7.864, 9.813], [1.707, 7.2, 8.039], [10.193, 9.412, 7.484], [10.565, 5.28, 0.669], [6.848, 2.792, 9.585], [8.696, 4.395, 8.982], [0.021, 8.428, 0.58], [2.777, 4.641, 7.707], [1.777, 3.187, 1.794], [8.406, 5.657, 2.89], [3.558, 10.636, 6.329]], "Sr": [[3.654, 9.746, 0.503], [5.407, 2.601, 6.074], [6.631, 7.574, 5.034]]}}, "run_times": ["melt and quench on the learned potential PET-MAD-S 1.6 (with VASP's single points, to correct its pressure), 6 runs (98 to 103 atoms): 5,662 to 9,898 s each on 4 vCPUs (AMD EPYC).", "r²SCAN+rVV10 relaxation in VASP, 6 runs (98 to 103 atoms): 171 to 489 s each on 16 vCPUs (AMD EPYC, Intel Xeon).", "r²SCAN response to a field in VASP, 4 runs (98 to 101 atoms): 450 to 945 s each on 16 vCPUs (AMD EPYC, Intel Xeon).", "r²SCAN+rVV10 force constants in VASP, 4 runs (98 to 101 atoms): 348 to 628 s each on 16 vCPUs (AMD EPYC, Intel Xeon).", "r²SCAN+rVV10 elastic constants in VASP, 6 runs (98 to 103 atoms): 497 to 1,054 s each on 16 vCPUs (AMD EPYC, Intel Xeon).", "HSE06 levels in VASP, 4 runs (98 to 101 atoms): 84 to 302 s each on 16 vCPUs (AMD EPYC, Intel Xeon).", "r²SCAN optical spectrum in VASP, 4 runs (98 to 101 atoms): 281 to 440 s each on 16 vCPUs (AMD EPYC, Intel Xeon)."]}